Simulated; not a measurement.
{"series": "Ions by the loss of OH from M(NMe2)(OH)2, in the gas", "what_changes": "the central atom, M", "about": "These values are gathered from the members' own records, and the series may have further members that aren't given here. A pair of members is compared in the methods that have both. The methods disagree on it if two put it in opposite orders, each by more than any stated margin, and it's otherwise too close to tell if one is within that margin. Signs are counted likewise. A percentage is null where the mean size is within the margin. Agreement between methods doesn't show that they're right.", "quantities": [{"quantity": "the threshold at 0 K of dissociative attachment, with the electron on what is lost, in eV", "methods_and_checks": ["A threshold is the least energy that an electron has to bring for the parts at rest, with no barrier or resonance calculated, and a negative one means that the step gives out energy. Single points in PySCF, in a triple-zeta basis with diffuse functions (quadruple zeta for CCSD(T)), on ωB97X-D3(BJ) structures, with a shared spin–orbit shift and, unless the value is vertical, zero-point energy. A member may never have been made. Each ion has the lowest form that any start reached. Other isomers weren't searched for, and may lie lower. Thresholds of attachment aren't checked against measurements."], "members": [{"member": "e⁻ + Ti(NMe2)(OH)2 → Ti(NMe2)(OH) + OH⁻", "ωB97M-V": 3.56, "PBE0-D3(BJ)": 3.56, "r²SCAN-D4": 3.64, "B2GP-PLYP-D3(BJ)": 3.57, "CCSD(T)": 3.69}, {"member": "e⁻ + Zr(NMe2)(OH)2 → Zr(NMe2)(OH) + OH⁻", "note": "The methods disagree on the spin of Zr(NMe2)(OH): the triplet is lower in PBE0-D3(BJ) and r²SCAN-D4, by up to 0.05 eV. The relaxed Zr(NMe2)(OH) is taken as the singlet in every method. In ωB97M-V, Zr(NMe2)(OH) is a mixture of spins (⟨S²⟩ is 0.56, against 0.00 for a pure singlet), and no energy is corrected for that.", "ωB97M-V": 3.99, "PBE0-D3(BJ)": 4.04, "r²SCAN-D4": 4.05, "B2GP-PLYP-D3(BJ)": 4.05, "CCSD(T)": 3.98}, {"member": "e⁻ + Hf(NMe2)(OH)2 → Hf(NMe2)(OH) + OH⁻", "ωB97M-V": 3.7, "PBE0-D3(BJ)": 3.92, "r²SCAN-D4": 4.24, "B2GP-PLYP-D3(BJ)": 3.74, "CCSD(T)": 3.61}], "agreement": {"margin": 0.05, "all methods": {"on_each_member's_sign": {"agree": 3, "disagree": 0}, "on_each_pair's_order": {"agree": 1, "disagree": 2}}, "PBE0-D3(BJ) against ωB97M-V": {"on_each_member's_sign": {"agree": 3, "disagree": 0}, "on_each_pair's_order": {"agree": 3, "disagree": 0}, "mean_difference": 0.09, "mean_absolute_difference_as_percent_of_the_mean_size": 2.4, "mean_absolute_difference_in_changes_between_members_as_percent_of_their_mean_size": 51.2}, "r²SCAN-D4 against ωB97M-V": {"on_each_member's_sign": {"agree": 3, "disagree": 0}, "on_each_pair's_order": {"agree": 2, "disagree": 1}, "mean_difference": 0.227, "mean_absolute_difference_as_percent_of_the_mean_size": 6.0, "mean_absolute_difference_in_changes_between_members_as_percent_of_their_mean_size": 111.6}, "B2GP-PLYP-D3(BJ) against ωB97M-V": {"on_each_member's_sign": {"agree": 3, "disagree": 0}, "on_each_pair's_order": {"agree": 3, "disagree": 0}, "mean_difference": 0.0367, "mean_absolute_difference_as_percent_of_the_mean_size": 1.0, "mean_absolute_difference_in_changes_between_members_as_percent_of_their_mean_size": 11.6}, "CCSD(T) against ωB97M-V": {"on_each_member's_sign": {"agree": 3, "disagree": 0}, "on_each_pair's_order": {"agree": 2, "disagree": 1}, "mean_difference": 0.01, "mean_absolute_difference_as_percent_of_the_mean_size": 2.0, "mean_absolute_difference_in_changes_between_members_as_percent_of_their_mean_size": 51.2}}}, {"quantity": "the threshold at 0 K of dissociative ionisation, in eV", "methods_and_checks": ["A threshold is the least energy that an electron has to bring for the parts at rest, with no barrier or resonance calculated, and a negative one means that the step gives out energy. Single points in PySCF, in a triple-zeta basis with diffuse functions (quadruple zeta for CCSD(T)), on ωB97X-D3(BJ) structures, with a shared spin–orbit shift and, unless the value is vertical, zero-point energy. A member may never have been made. Each ion has the lowest form that any start reached. Other isomers weren't searched for, and may lie lower. The check that follows covers only the members that are marked as within it. On 16 measured thresholds of dissociative ionisation (of halomethanes, three hydrides and three carbonyls), ωB97M-V is off by a mean of 0.25 eV (2.1%), which passes the limit of 3% that was set beforehand, as do its trends."], "members": [{"member": "e⁻ + Ti(NMe2)(OH)2 → Ti(NMe2)(OH)⁺ + OH + 2 e⁻", "ωB97M-V": 11.39, "PBE0-D3(BJ)": 11.28, "r²SCAN-D4": 11.4, "B2GP-PLYP-D3(BJ)": 11.41, "CCSD(T)": 11.61}, {"member": "e⁻ + Zr(NMe2)(OH)2 → Zr(NMe2)(OH)⁺ + OH + 2 e⁻", "ωB97M-V": 11.35, "PBE0-D3(BJ)": 11.2, "r²SCAN-D4": 11.21, "B2GP-PLYP-D3(BJ)": 11.35, "CCSD(T)": 11.45}, {"member": "e⁻ + Hf(NMe2)(OH)2 → Hf(NMe2)(OH)⁺ + OH + 2 e⁻", "ωB97M-V": 11.58, "PBE0-D3(BJ)": 11.39, "r²SCAN-D4": 11.51, "B2GP-PLYP-D3(BJ)": 11.51, "CCSD(T)": 11.62}], "agreement": {"margin": 0.05, "all methods": {"on_each_member's_sign": {"agree": 3, "disagree": 0}, "on_each_pair's_order": {"agree": 1, "disagree": 0, "too_close_to_tell": 2}}, "PBE0-D3(BJ) against ωB97M-V": {"on_each_member's_sign": {"agree": 3, "disagree": 0}, "on_each_pair's_order": {"agree": 2, "disagree": 0, "too_close_to_tell": 1}, "mean_difference": -0.15, "mean_absolute_difference_as_percent_of_the_mean_size": 1.3, "mean_absolute_difference_in_changes_between_members_as_percent_of_their_mean_size": 34.8}, "r²SCAN-D4 against ωB97M-V": {"on_each_member's_sign": {"agree": 3, "disagree": 0}, "on_each_pair's_order": {"agree": 2, "disagree": 0, "too_close_to_tell": 1}, "mean_difference": -0.0667, "mean_absolute_difference_as_percent_of_the_mean_size": 0.6, "mean_absolute_difference_in_changes_between_members_as_percent_of_their_mean_size": 65.2}, "B2GP-PLYP-D3(BJ) against ωB97M-V": {"on_each_member's_sign": {"agree": 3, "disagree": 0}, "on_each_pair's_order": {"agree": 2, "disagree": 0, "too_close_to_tell": 1}, "mean_difference": -0.0167, "mean_absolute_difference_as_percent_of_the_mean_size": 0.3, "mean_absolute_difference_in_changes_between_members_as_percent_of_their_mean_size": 39.1}, "CCSD(T) against ωB97M-V": {"on_each_member's_sign": {"agree": 3, "disagree": 0}, "on_each_pair's_order": {"agree": 1, "disagree": 0, "too_close_to_tell": 2}, "mean_difference": 0.12, "mean_absolute_difference_as_percent_of_the_mean_size": 1.0, "mean_absolute_difference_in_changes_between_members_as_percent_of_their_mean_size": 78.3}}}, {"quantity": "the threshold at 0 K of dissociative attachment, with the electron on what remains, in eV", "methods_and_checks": ["A threshold is the least energy that an electron has to bring for the parts at rest, with no barrier or resonance calculated, and a negative one means that the step gives out energy. Single points in PySCF, in a triple-zeta basis with diffuse functions (quadruple zeta for CCSD(T)), on ωB97X-D3(BJ) structures, with a shared spin–orbit shift and, unless the value is vertical, zero-point energy. A member may never have been made. Each ion has the lowest form that any start reached. Other isomers weren't searched for, and may lie lower. Thresholds of attachment aren't checked against measurements."], "members": [{"member": "e⁻ + Ti(NMe2)(OH)2 → Ti(NMe2)(OH)⁻ + OH", "note": "In the reference determinant of CCSD(T), Ti(NMe2)(OH)⁻ is a mixture of spins (⟨S²⟩ is 1.08, against 0.75 for a pure doublet), which makes CCSD(T) and B2GP-PLYP-D3(BJ) less sure.", "ωB97M-V": 4.84, "PBE0-D3(BJ)": 4.86, "r²SCAN-D4": 5.03, "B2GP-PLYP-D3(BJ)": 5.07, "CCSD(T)": 4.98}, {"member": "e⁻ + Zr(NMe2)(OH)2 → Zr(NMe2)(OH)⁻ + OH", "note": "In the reference determinant of B2GP-PLYP-D3(BJ), Zr(NMe2)(OH)⁻ is a mixture of spins (⟨S²⟩ is 0.91, against 0.75 for a pure doublet), which makes B2GP-PLYP-D3(BJ) less sure.", "ωB97M-V": 5.22, "PBE0-D3(BJ)": 5.17, "r²SCAN-D4": 5.26, "B2GP-PLYP-D3(BJ)": 5.31, "CCSD(T)": 5.19}, {"member": "e⁻ + Hf(NMe2)(OH)2 → Hf(NMe2)(OH)⁻ + OH", "ωB97M-V": 5.36, "PBE0-D3(BJ)": 5.26, "r²SCAN-D4": 5.41, "B2GP-PLYP-D3(BJ)": 5.42, "CCSD(T)": 5.3}], "agreement": {"margin": 0.05, "all methods": {"on_each_member's_sign": {"agree": 3, "disagree": 0}, "on_each_pair's_order": {"agree": 3, "disagree": 0}}, "PBE0-D3(BJ) against ωB97M-V": {"on_each_member's_sign": {"agree": 3, "disagree": 0}, "on_each_pair's_order": {"agree": 3, "disagree": 0}, "mean_difference": -0.0433, "mean_absolute_difference_as_percent_of_the_mean_size": 1.1, "mean_absolute_difference_in_changes_between_members_as_percent_of_their_mean_size": 23.1}, "r²SCAN-D4 against ωB97M-V": {"on_each_member's_sign": {"agree": 3, "disagree": 0}, "on_each_pair's_order": {"agree": 3, "disagree": 0}, "mean_difference": 0.0933, "mean_absolute_difference_as_percent_of_the_mean_size": 1.8, "mean_absolute_difference_in_changes_between_members_as_percent_of_their_mean_size": 28.8}, "B2GP-PLYP-D3(BJ) against ωB97M-V": {"on_each_member's_sign": {"agree": 3, "disagree": 0}, "on_each_pair's_order": {"agree": 3, "disagree": 0}, "mean_difference": 0.127, "mean_absolute_difference_as_percent_of_the_mean_size": 2.5, "mean_absolute_difference_in_changes_between_members_as_percent_of_their_mean_size": 32.7}, "CCSD(T) against ωB97M-V": {"on_each_member's_sign": {"agree": 3, "disagree": 0}, "on_each_pair's_order": {"agree": 3, "disagree": 0}, "mean_difference": 0.0167, "mean_absolute_difference_as_percent_of_the_mean_size": 1.5, "mean_absolute_difference_in_changes_between_members_as_percent_of_their_mean_size": 38.5}}}]}